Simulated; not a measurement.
{"formula": "BaYGe4N7", "space_group": "P6_3mc", "property": "Seebeck coefficient against doping and temperature", "of": {"carriers": "electrons"}, "method": {"name": "Boltzmann equation at a constant relaxation time, on HSE06's bands with spin–orbit coupling, as our own script fitted them to its levels and r²SCAN's", "program": "The DFT code and BoltzTraP2 26.3.1", "known_error": "In our only tests with gaps over 1 eV in r²SCAN, on three oxides and TiCoSb, whose gaps reach 2.2 eV, it fell short of all 14 measured coefficients, typically by a third. Our checks add no k-points between the lines that a note describes, so a value can occasionally be off by several times what they show, above all where many bands cross near an edge, as in a supercell."}, "notes": ["Each mass is that of one parabolic band with as many electrons and the same conductivity or Seebeck coefficient.", "The values without an axis are for grains of all orientations side by side.", "While one sign of carrier conducts, the coefficient depends on how the relaxation time changes with energy, and not on its length. The second set of values has scattering in proportion to the density of states, which in doped crystals missed measurements by more, nearly always falling short, and sometimes had the wrong sign.", "The highest power factor is sought among the dopings of 10¹⁷ to 10²¹ per cm³ that give the coefficient the carriers' own sign, and leave the Fermi level within 0.5 eV of the gap.", "Doping only moves the Fermi level in the static crystal's bands, which is crude at 10²¹ per cm³. Phonon drag and polarons are left out, and whether the crystal can be so doped or so heated isn't calculated.", "The remaining notes are on the crystal's structure and ground state.", "The gap in r²SCAN is typically 20 to 30% too narrow, by our tests."], "caution": "Some of these results are doubtful; see the notes after them.", "values": {"net_doping_per_cm3": [1e+18, 1e+19, 1e+20, 1e+21], "seebeck_coefficient_microvolt_per_K": {"300 K": [-326, -146, -40, null], "600 K": [-417, -226, -79, null], "900 K": [-472, -278, -112, null]}, "seebeck_coefficient_with_scattering_by_density_of_states_microvolt_per_K": {"300 K": [-280, -107, -20, null], "600 K": [-366, -177, -42, null], "900 K": [-417, -224, -65, null]}, "seebeck_coefficient_by_axis_microvolt_per_K": {"a": {"300 K": [-327, -147, -41, null], "600 K": [-418, -227, -80, null], "900 K": [-474, -280, -115, null]}, "c": {"300 K": [-324, -144, -38, null], "600 K": [-413, -222, -73, null], "900 K": [-466, -272, -104, null]}}, "conductivity_over_relaxation_time_1e18_per_ohm_m_s": {"300 K": [0.1, 1.0, 8.6, null], "600 K": [0.097, 0.95, 8.4, null], "900 K": [0.092, 0.9, 8.2, null]}, "conductivity_over_relaxation_time_by_axis_1e18_per_ohm_m_s": {"a": {"300 K": [0.11, 1.1, 9.6, null], "600 K": [0.11, 1.0, 9.5, null], "900 K": [0.1, 1.0, 9.2, null]}, "c": {"300 K": [0.083, 0.8, 6.6, null], "600 K": [0.077, 0.75, 6.4, null], "900 K": [0.072, 0.7, 6.0, null]}}, "fermi_level_above_the_conduction_band_bottom_eV": {"300 K": [-0.03, 0.05, 0.26, null], "600 K": [-0.12, 0.01, 0.25, null], "900 K": [-0.23, -0.04, 0.23, null]}, "conductivity_mass_in_electron_masses": {"300 K": [0.28, 0.28, 0.33, null], "600 K": [0.29, 0.3, 0.33, null], "900 K": [0.31, 0.31, 0.35, null]}, "seebeck_mass_in_electron_masses": {"300 K": [0.27, 0.27, 0.29, null], "600 K": [0.28, 0.28, 0.29, null], "900 K": [0.28, 0.28, 0.3, null]}, "highest_power_factor_over_relaxation_time_1e10_W_per_m_K2_s": {"300 K": 2.1, "600 K": 5.9, "900 K": 11}, "doping_at_that_power_factor_per_cm3": {"300 K": 1e+19, "600 K": 4e+19, "900 K": 7e+19}, "seebeck_coefficient_at_that_power_factor_microvolt_per_K": {"300 K": -133, "600 K": -134, "900 K": -135}, "gap_of_these_bands_eV": 2.84}, "structure": {"cell": {"a": 6.288, "c": 10.272}, "sites": [["Ba", "2b", "1/3", "2/3", 0], ["Y", "2b", "1/3", "2/3", 0.3724], ["Ge", "2a", 0, 0, 0.448], ["Ge", "6c", 0.1734, 0.8266, 0.6828], ["N", "2a", 0, 0, 0.2563], ["N", "6c", 0.1581, 0.8419, 0.5053], ["N", "6c", 0.4933, 0.5067, 0.7398]], "relaxed_in": "r²SCAN", "starting_structure": "a guess, made by putting other elements into another crystal's structure, and relaxing or resizing it with learned potentials"}, "ground_state": {"method": "r²SCAN", "program": "dft", "energy_above_hull_meV_per_atom": 0, "magnetic_order": "none"}, "notes_on_the_results": {"notes": ["The bands are r²SCAN's, corrected by a fit to HSE06's own levels at 36 k-points. Near the edges the fit misses a point that is left out of it by about 1 meV, on average.", "The bands have a gap of 2.84 eV, against a gap of 1.98 eV in r²SCAN with spin–orbit coupling.", "Within 0.3 eV of their bottom, the conduction bands have minima at Γ (one valley).", "The sums count the calculated bands' states within 1.2 eV of the band edges, with BoltzTraP2's limit on the Fermi function's argument (fd._FD_XMAX) set to 60. For the second set, our script finds the mean squared velocity at each energy in bins of 0.005 meV, on up to eight randomly shifted k-meshes.", "BoltzTraP2 interpolated the bands from 180 k-points that symmetry leaves distinct, and misses further points near the edges by about 1 meV. The crystal's lattice planes lie up to 10.3 Å apart, so each k-point near a band edge was put on a line of 16 across the zone, at right angles to those planes. As a check, the sums were repeated with lines of half as many, and with a Fourier series that is smoother from one line to the next, each time with other random shifts. That changes the given tables of Seebeck coefficients and conductivities by 1% or less, with a coefficient's size taken as at least 86 μV/K and at most 500.", "A null Seebeck coefficient at one doping is where the Fermi level would lie over 0.5 eV beyond the gap, which wasn't calculated."]}, "run_times": {"this_property": ["r²SCAN+SOC single point with band energies, 6 runs (26 atoms, 48 k-points): from 22 s (bands at 3 k-points) to 2.6 min (bands at 45 k-points) on 16 vCPUs (Intel Xeon), summing to 7.4 min.", "Gaussian-process model of a hybrid's correction to the bands, 3 runs: 1 to 2 s each on 4 vCPUs (AMD EPYC), summing to 5 s.", "HSE06+SOC single point with band energies, 5 runs (26 atoms, 18 k-points, bands at 6 k-points, light settings): 2.0 to 4.1 min each on 32 vCPUs, summing to 17 min.", "r²SCAN+SOC single point with band energies, 2 runs (26 atoms, 48 k-points): 79 s (bands at 50 k-points) and 90 s (bands at 49 k-points) on 16 vCPUs (Intel Xeon).", "BoltzTraP2, band interpolation and Boltzmann transport, 3 runs (26 atoms, 26 bands): from 41 s (180 irreducible k-points) to 46 s (108 irreducible k-points) on 4 vCPUs (AMD EPYC), summing to 2.1 min.", "BoltzTraP2, band interpolation and search for valleys (26 atoms, 26 bands, 87 irreducible k-points): 5 s on 4 vCPUs (AMD EPYC).", "Together these used 12 vCPU-hours."]}}